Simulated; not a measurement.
{"formula": "RbSO4F", "space_group": "P-1", "property": "band gap", "method": {"name": "HSE06, without phonons or spin–orbit coupling, but for the values that name the coupling", "program": "dft", "known_error": "In our tests on crystals other than halides to which it gave 4 to 6 eV, HSE06 missed 14 measured band gaps by 0.4 eV on average, nearly always too narrow, and 28 edges of absorption by as much, either way."}, "notes": ["Coordinates of k are in the reciprocal axes of the conventional cell."], "structure": {"cell": {"a": 5.497, "b": 5.559, "c": 7.539, "alpha": 100.77, "beta": 105.89, "gamma": 93.71}, "sites": [["Rb", "2i", 0.1065, 0.3406, 0.2413], ["S", "2i", 0.3829, 0.225, 0.7887], ["O", "2i", 0.1652, 0.181, 0.8557], ["O", "2i", 0.3439, 0.3786, 0.6508], ["O", "2i", 0.369, 0.7305, 0.073], ["O", "2i", 0.4311, 0.9491, 0.68], ["F", "2i", 0.2046, 0.8539, 0.5213]], "relaxed_in": "r²SCAN", "starting_structure": "a calculated one from the Materials Project"}, "values": {"band_gap_eV": 5.22, "gap_type": "direct", "valence_top_at": "zone-boundary point k = (0, 0, 0.5)", "conduction_bottom_at": "zone-boundary point k = (0, 0, 0.5)", "least_direct_gap_eV": 5.22, "band_gap_with_spin_orbit_eV": 5.22}, "ground_state": {"method": "r²SCAN", "program": "dft", "energy_above_hull_meV_per_atom": 287, "band_gap_eV": 3.53, "magnetic_order": "none"}, "notes_on_the_results": {"notes": ["The valence bands are as high at the zone-boundary point k = (0, 0.5, 0), to within 0.01 eV.", "Spin–orbit coupling doesn't change the gap in r²SCAN on this structure, and so is taken not to change HSE06's."]}, "run_times": {"this_property": ["HSE06 single point with band energies (14 atoms, 30 k-points, bands at 7 k-points): 15 s on 16 vCPUs (AMD EPYC).", "r²SCAN+SOC single point with band energies (14 atoms, 48 k-points, with a search for the band edges over many further k-points): 13 s on 16 vCPUs (AMD EPYC).", "Together these used 7.5 vCPU-minutes.", "Of these, the runs added for a study of the band edges with spin–orbit coupling (methods run: r²SCAN+SOC) used 3.5 vCPU-minutes.", "A calculation may also rest on runs that weren't added for it."]}}